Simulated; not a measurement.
{"formula": "IrGe4", "space_group": "Ccce", "property": "plasma frequency and Fermi velocity", "method": {"name": "r²SCAN", "program": "The DFT code and BoltzTraP2 26.3.1", "known_error": "In our tests on 28 metals, its plasma frequencies missed the measured ones by 13% in the median and were mostly too high, most of all in the magnets Fe and FeSn, at 1.7 and 2.6 times the measured."}, "notes": ["BoltzTraP2 interpolated the bands from 511 irreducible k-points. The sums over the Fermi surface are at 300 K, without spin–orbit coupling. The plasma frequency is Drude's, unscreened. All electrons are taken to have one mean free path λ, which isn't calculated. Correlations that make electrons heavier are left out."], "caution": "The crystal's structure or ground state is in some doubt; see the notes after the results.", "structure": {"origin_choice": 2, "cell": {"a": 6.006, "b": 9.626, "c": 5.993}, "sites": [["Ir", "4a", 0, 0.25, 0.25], ["Ge", "16i", 0.1592, 0.1253, 0.5968]], "relaxed_in": "r²SCAN", "starting_structure": "a guess, made by putting other elements into a known structure and scaling its cell"}, "values": {"plasma_frequency_eV": 3.84, "rms_fermi_velocity_1e5_m_per_s": 6.76, "resistivity_times_mean_free_path_1e-16_ohm_m2": 24.2, "lowest_plasma_frequency_eV": 2.61, "highest_plasma_frequency_eV": 4.77, "resistivity_times_mean_free_path_along_best_axis_1e-16_ohm_m2": 16.4, "resistivity_times_mean_free_path_along_worst_axis_1e-16_ohm_m2": 45.0}, "ground_state": {"method": "r²SCAN", "program": "dft", "energy_above_hull_meV_per_atom": 139, "magnetic_order": "none"}, "notes_on_the_results": {"notes": ["The plasma frequency is 4.77 eV along b, 3.84 along a and 2.61 along c, with a root mean square of 3.84. On their own k-mesh, these sums have 0.21 states per eV and atom at the Fermi level.", "The resistivity times λ is 16.4 × 10⁻¹⁶ Ω m² along b, 24.4 along a and 45.0 along c, with a harmonic mean of 24.2.", "The remaining notes are on the crystal's structure and ground state.", "Another structure of this formula, one from the Materials Project in space group P3_121, lies 101 meV per atom below the crystal."]}, "run_times": {"this_property": ["r²SCAN single point with band energies, 5 runs (10 atoms, 256 k-points): from 8 s (bands at 84 k-points) to 22 s (bands at 511 k-points) on 16 vCPUs (AMD EPYC), summing to 75 s.", "BoltzTraP2, band interpolation and Boltzmann transport, 3 runs (10 atoms, 5 bands): from 7 s (84 irreducible k-points) to 10 s (511 irreducible k-points) on 4 vCPUs (AMD EPYC), summing to 25 s.", "Together these used 22 vCPU-minutes."]}}